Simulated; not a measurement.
{"title": "F₂ breaking its F–F bond, on bare Ge(111), with adatoms and rest atoms (2×2)", "sort": "an etchant's dissociation", "process": "chemical etching, by neutral molecules or atoms in a vacuum, with no ions, light or solvent", "equation": "the surface + F₂(g) → 2 F (each on 1 Ge)", "notation": "A star marks an atom that is bound to the rest of the solid, a dot a dangling bond, and (g) one molecule or atom in the gas.", "surface": "bare Ge(111), with adatoms and rest atoms (2×2).", "molecules": ["F₂, fluorine"], "series": [{"series": "A molecule breaks one of its bonds on a bare surface (the surface: bare Ge(111), with adatoms and rest atoms (2×2))", "what_changes": "the etchant", "here": "F₂"}, {"series": "A molecule breaks one of its bonds on a bare surface (the etchant: F₂)", "what_changes": "the surface and its site", "here": "bare Ge(111), with adatoms and rest atoms (2×2)"}], "method": {"slab": "The slab was cut from the bulk crystal, with 3 bilayers, adatoms on T4 sites and an H-capped back. The lowest bilayer and its H are held. For this record DFT relaxed all but the 36 held atoms of the slab's 87 (Ge₇₅H₁₂), in a periodic cell of 13.86 by 13.86 Å at 120° (1.66 nm²) that is 27.5 Å high. The cell's sides and the held atoms' places were set beforehand, with our DFT code, another plane-wave PAW code.", "dft": "Plane-wave PAW DFT in VASP 6.6.1, with a cutoff of 500 eV, a 2×2 mesh of k-points shifted from Γ by 0.5 and 0.5 of a step, Gaussian smearing of 0.01 eV and a dipole correction. Each gas is one molecule in a box, at the same cutoff. The PAW datasets are VASP's F_GW_new, Ge_GW, Ge_d and H_GW, whose projectors are applied in real space on slabs. Of an element's two, the one with the d shell as valence is for its atoms in the bonds that the search named, those that leave, those bound to N, O or F before the step, and a gas's. Structures were converged on r²SCAN+rVV10's own forces, to 0.045 eV/Å unless a doubt says otherwise, by our optimiser, in which a learned potential only chooses the next point. Each energy is then a single point from a fresh start, with its total moment held at a whole number. Where a closed shell on a slab had orbitals that polarise easily, or a narrow gap, a start with opposed moments was tried too, and a triplet if that won, if the gap was narrow or, in r²SCAN+rVV10, if one atom had filled and empty levels close together. A molecule with a small gap was tried at other total moments. Other methods began from r²SCAN+rVV10's moments, and on a slab kept an open shell's total. The lowest state is given, and that search can miss a lower one. The values in HSE06-D3(BJ), rev-vdW-DF2 and RPBE are such single points on r²SCAN+rVV10's structures, and not those methods' own minima or saddles. RPBE has no dispersion term, so can put a state that dispersion binds, as it does a large adsorbed molecule, far too high. Short launches in RPBE start each run, seed its spins, and print the charges of r²SCAN+rVV10's orbitals, which they then hold still. Their energies and forces, of which VASP can warn, aren't used. HSE06's exact exchange is on VASP's coarser grid (PRECFOCK = Fast), which by an estimate puts about 1% of such cases off by 0.02 to 0.05 eV, or over 10% of a small value.", "search": "Paths were searched with the potential PET-MAD (PET-MAD-S 1.6, learned from r²SCAN without spin), with D3(BJ) added. From 4 choices of reacting atoms it relaxed 80 poses with the bonds half made, tried to climb from 16 of them to saddles, and drove the bonds from 10 other starts, and found 10 paths, repeats included. The choices were of these sorts: with only F drawn to Ge; with F drawn to Ge and F to Ge. One of the lowest paths was then tried in DFT. A lower path, or another reaction altogether, may exist. Any barrier between the gas and the path's start wasn't searched for in DFT. Beside those counts, a second search from 40 new starts, with another learned potential, offered DFT no further path. The lowest product was sought from poses of the whole gas, and then by 172 relaxations in another learned potential, with the fragments set down at random sites or as in like cases' products. DFT relaxed 2 of the forms that those searches gave. The times that are listed leave out those searches' runs on the potentials.", "zero_point_terms": "They are harmonic, from the vibrations of 11 atoms at and around the reacting bonds, with all the others held. DFT's are from central differences of 0.03 Å, which soften the turning of an X–H, so that a free H₂'s or HF's reads up to about 200i cm⁻¹. "}, "known_errors": ["This sort of step hasn't been checked against measurements. Where 17 saddles from the same search were set against experiments, mostly for small molecules on silicon and metals, r²SCAN+rVV10's energy from the gas was off by 0.38 eV on average (70% of their mean size), and too low in 16. These checks, and any counts of repeated searches, are from calculations in our DFT code, another code. The quickest 26 of 28 steps that were searched afresh in both codes had the same sort of outcome, though in one a search found only a part of the path. Their r²SCAN+rVV10 barriers and other energies differed by a mean 0.018 eV (under 2%), and by at most 0.05 eV but for two reaction energies (0.13 and 0.28 eV), whose searches probably found different products. The other 2 weren't compared.", "In a random 44 steps with a whole barrier, a harder search from another seed moved that by a mean 0.04 eV (3%), and lowered no highest saddle by over 0.05 eV, but in two it found only a barrier 0.3 or 0.5 eV (5 or 48%) higher. Of eight with a partial or stray path, it lowered one by 1.05 eV (75% of those barriers' mean). Of 11 with no barrier, it gave a saddle in one. ", "Energies are electronic ones, extrapolated to no smearing, with no zero-point, thermal or entropy terms and no spin–orbit coupling. They hold for this slab and coverage, and the slab's size wasn't varied for this case."], "doubts": ["Some of these results are doubtful; see the notes after them."], "reacting_bonds": {"mechanism_searched": "One F–F bond parts. The halves were drawn towards open atoms of the surface, but are free to end anywhere, or to part further.", "site_and_mechanism": "with F drawn to Ge and F to Ge", "bonds_to_break": ["F88–F89"], "pairs_that_the_search_drew_together": ["Ge63–F88", "Ge73–F89"]}, "outcome": "No barrier was found along this path. DFT followed it downhill to the reacted state. It starts 0.46 eV below the reactants apart, with the gas's nearest atom 3.3 Å from one of the surface's.", "values": [{"quantity": "barrier from the path's start to its end", "definition": "No saddle was found, in r²SCAN+rVV10. The other methods didn't test that.", "eV": {"r²SCAN+rVV10": 0.0}}, {"quantity": "reaction energy", "definition": "The energy of the path's end less that of the reactants apart. It's negative where the step releases energy. The product is the minimum in which this path ends, and may not be the lowest.", "eV": {"r²SCAN+rVV10": -7.21, "HSE06-D3(BJ)": -7.14, "rev-vdW-DF2": -6.71, "RPBE": -6.45}, "agreement": "The slab's 3 methods with dispersion agree on the sign, and span 0.50 eV, or 7% of r²SCAN+rVV10's value. RPBE, without dispersion, has the same sign as r²SCAN+rVV10.", "zero_point_term_to_add_eV": {"r²SCAN+rVV10": 0.06}}], "notes": ["A separate search over sites and conformers found no product of this equation alone that lies more than 0.05 eV below this path's."], "states": {"about": "All of these are r²SCAN+rVV10's, unless a key names another method. An atom's number is its place in the cell, and a bonded neighbour is any atom within about 1.3 times the sum of the covalent radii, which at a saddle can be a mere contact. Energies count from the surface before the step, with any arriving gas far away. A slab's gap and edges are those of the whole thin slab at its k-points, surface states and underside included, so they aren't the material's own. Those points omit Γ, so they can overstate even the slab's gap, and serve only to compare states. Where a molecule has no bound empty level, its LUMO is a state of its box. The dipole is the whole cell's, and is positive where its positive end is on top. Bader's charges are left out where their basins were doubtful, and on a slab with covalent bonds between like atoms, where their signs can mislead. Hirshfeld's are on another scale, and are usually several times smaller. ", "in_order": [{"state": "the surface before the step", "is": "a minimum", "bonded_neighbours_Å": {"Ge63": "Ge59 2.48, Ge51 2.48, Ge50 2.48", "Ge73": "Ge49 2.59, Ge61 2.63, Ge71 2.63, Ge62 2.64"}, "hirshfeld_charges_e": {"Ge63": -0.06, "Ge73": 0.07}, "gap_eV": {"r²SCAN+rVV10": 0.59, "HSE06-D3(BJ)": 0.86}, "band_edges_from_the_vacuum_eV": {"r²SCAN+rVV10": {"highest_filled": -4.79, "lowest_empty": -4.2}, "HSE06-D3(BJ)": {"highest_filled": -4.87, "lowest_empty": -4.01}}, "dipole_e_Å": -0.23}, {"state": "the arriving gas", "is": "a molecule of F₂", "lengths_Å": {"F88–F89": 1.4}, "bonded_neighbours_Å": {"F88": "F89 1.40", "F89": "F88 1.40"}, "hirshfeld_charges_e": {"F88": 0.0, "F89": 0.0}, "homo_lumo_gap_eV": {"r²SCAN+rVV10": 4.66, "HSE06-D3(BJ)": 7.13}}, {"state": "the path's start", "is": "no minimum, but the point from which DFT's free relaxation began, as the potential's search placed it", "energy_eV": -0.46, "lengths_Å": {"F88–F89": 1.74, "Ge63–F88": 3.26, "Ge73–F89": 3.81}}, {"state": "the path's end", "is": "a minimum", "energy_eV": -7.21, "lengths_Å": {"F88–F89": 4.92, "Ge63–F88": 1.77, "Ge73–F89": 1.76}, "bonded_neighbours_Å": {"Ge63": "F88 1.77, Ge51 2.43, Ge59 2.43, Ge50 2.43", "Ge73": "F89 1.76, Ge62 2.62, Ge61 2.64, Ge71 2.64, Ge49 2.85", "F88": "Ge63 1.77", "F89": "Ge73 1.76"}, "hirshfeld_charges_e": {"Ge63": 0.16, "Ge73": 0.22, "F88": -0.26, "F89": -0.26}, "gap_eV": {"r²SCAN+rVV10": 0.53, "HSE06-D3(BJ)": 0.8}, "dipole_e_Å": -0.68}]}, "structures": {"about": "Positions in Å of the reacting groups and the atoms that hold them, with the vacuum along +z. The minima and saddles are r²SCAN+rVV10's. The slab is periodic in its plane, so two bonded atoms may be printed a cell apart.", "the path's start": "Ge49 2.31 -0.01 13.68; Ge50 2.15 4.00 14.27; Ge51 -1.07 5.84 14.30; Ge59 -1.08 2.14 14.28; Ge61 3.39 -1.88 14.88; Ge62 3.40 1.92 14.83; Ge63 0.02 3.96 15.57; Ge71 0.09 0.01 14.83; Ge73 2.23 0.11 16.33; F88 0.64 2.30 18.31; F89 1.00 1.35 19.72", "the path's end": "Ge49 2.31 0.02 13.61; Ge50 2.34 4.00 14.21; Ge51 -1.18 6.06 14.18; Ge59 -1.16 1.97 14.21; Ge61 3.36 -1.81 14.88; Ge62 3.39 1.83 14.88; Ge63 -0.01 4.03 14.83; Ge71 0.20 -0.02 14.89; Ge73 2.33 0.03 16.46; F88 -0.03 4.04 16.60; F89 2.40 0.07 18.22"}, "notes_on_the_results": {"doubts": ["The (2×2) pattern is a model of the real face's larger c(2×8) reconstruction."]}, "run_times": ["search for the step's paths with the learned potential PET-MAD and D3(BJ) (89 atoms): 1,127 s on 16 vCPUs (AMD EPYC).", "starts for a second search with the learned potential PET-MAD and D3(BJ) (89 atoms): 230 s on 8 vCPUs (AMD EPYC).", "searches for saddles and their ends with a learned potential, and not DFT (89 atoms): 144 s on one shared H100.", "r²SCAN+rVV10 relaxation in VASP, with the learned potential PET-MAD choosing the steps, 3 runs (87 to 89 atoms): 611 to 949 s each on 32 vCPUs (AMD EPYC, Intel Xeon).", "r²SCAN+rVV10 single point in VASP, after a rough start in RPBE, 7 runs (87 to 89 atoms): 2,353 to 16,388 s each on 32 vCPUs (AMD EPYC, Intel Xeon).", "r²SCAN+rVV10 relaxation of a molecule in VASP, with the learned potential PET-MAD choosing the steps (2 atoms): 123 s on 8 vCPUs (AMD EPYC).", "r²SCAN+rVV10 single point of a molecule in VASP, after a rough start in RPBE (2 atoms): 95 s on 8 vCPUs (AMD EPYC).", "r²SCAN+rVV10 search for saddles and their ends in VASP, with the learned potential PET-MAD choosing the steps, 2 runs (89 atoms): 5,449 to 20,715 s each on 32 vCPUs (AMD EPYC).", "rev-vdW-DF2 single point of a molecule in VASP, after a rough start in RPBE (2 atoms): 82 s on 8 vCPUs (AMD EPYC).", "RPBE single point of a molecule in VASP, after a rough start in RPBE (2 atoms): 48 s on 8 vCPUs (AMD EPYC).", "HSE06-D3(BJ) single point of a molecule in VASP, after a rough start in RPBE (2 atoms): 30 s on 8 vCPUs (AMD EPYC).", "a single point in VASP, with no result as it ran out of memory, 2 runs: 512 to 557 s each on 16 vCPUs (AMD EPYC, Intel Xeon).", "rev-vdW-DF2 single point in VASP, after a rough start in RPBE, 2 runs (87 to 89 atoms): 770 to 942 s each on 32 vCPUs (AMD EPYC).", "RPBE single point in VASP, after a rough start in RPBE, 2 runs (87 to 89 atoms): 600 to 829 s each on 16 vCPUs (AMD EPYC).", "HSE06-D3(BJ) single point in VASP, after a rough start in RPBE, 2 runs (87 to 89 atoms): 1,058 to 2,485 s each on 32 vCPUs (AMD EPYC, Intel Xeon).", "r²SCAN+rVV10 force constants by finite differences in VASP, 2 runs (87 to 89 atoms): 9,208 to 10,637 s each on 32 vCPUs (AMD EPYC, Intel Xeon).", "r²SCAN+rVV10 force constants by finite differences in VASP (2 atoms): 323 s on 8 vCPUs (AMD EPYC)."]}